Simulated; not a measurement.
{"material": "amorphous Si₈₈Mg₁₂ oxynitride with 59% N", "nominal_atomic_percent": {"Mg": 4.89, "N": 34.94, "O": 24.28, "Si": 35.89}, "how_its_cells_were_made": "The learned potential PET-MAD-S 1.6 cooled 6 melts of about 102 atoms (starting temperature 3700 to 4100 K) at 81 to 91 K/ps, with its pressure corrected to DFT's, to 45% of their starting temperature, and then to 300 K in a few ps. VASP, in r²SCAN+rVV10 without spin, then relaxed each glass's atoms and volume at 0 K. Springs kept the hot anions from pairing. So fast a quench leaves more disorder than a real glass has, and the composition may really crystallise or unmix.", "cell": "Number 1 of 6. One cell's values scatter about the glass's.", "atoms_in_the_cell": {"Mg": 5, "N": 36, "O": 25, "Si": 37}, "structure": {"method": "A learned potential's quench, last relaxed in r²SCAN+rVV10 by our DFT code.", "cubic_cell_side_angstrom": 10.656, "positions_angstrom": {"Mg": [[10.31, 3.79, 9.29], [8.29, 1.34, 9.87], [7.88, 6.58, 9.1], [9.44, 9.0, 0.31], [2.87, 5.05, 9.57]], "N": [[7.46, 9.64, 4.08], [5.29, 5.29, 5.92], [3.41, 3.1, 5.85], [4.85, 2.04, 1.72], [9.85, 10.51, 7.73], [5.79, 1.0, 5.48], [6.26, 2.54, 7.58], [9.0, 4.46, 3.31], [7.25, 1.52, 3.12], [7.93, 4.69, 6.02], [0.41, 1.91, 6.02], [2.73, 5.86, 6.2], [3.82, 5.9, 3.54], [2.78, 0.44, 6.24], [8.79, 2.47, 1.0], [5.38, 3.43, 4.02], [4.62, 0.06, 8.1], [9.11, 6.93, 4.77], [7.06, 4.73, 8.36], [0.44, 7.29, 6.96], [4.2, 4.5, 8.27], [8.72, 1.33, 5.48], [6.28, 0.77, 10.35], [3.4, 8.0, 1.42], [10.22, 9.11, 4.73], [1.42, 3.22, 10.16], [7.05, 10.5, 8.05], [9.82, 0.61, 3.13], [0.24, 4.7, 1.48], [5.47, 6.66, 1.24], [1.86, 0.21, 8.91], [10.06, 5.89, 9.52], [9.08, 2.61, 8.06], [6.77, 5.92, 3.63], [2.96, 5.13, 0.91], [8.27, 5.55, 0.94]], "O": [[8.18, 10.29, 1.44], [0.41, 8.61, 9.33], [1.35, 0.35, 4.08], [7.71, 7.89, 1.98], [2.96, 0.1, 1.68], [2.07, 2.58, 7.93], [6.72, 3.89, 1.88], [10.05, 0.14, 10.3], [1.5, 7.39, 4.54], [3.66, 1.74, 10.1], [8.45, 8.54, 9.2], [10.25, 7.47, 1.1], [1.97, 6.59, 8.73], [5.65, 9.42, 1.93], [2.88, 8.63, 7.33], [1.18, 5.02, 4.04], [2.22, 2.7, 2.04], [5.36, 8.81, 10.03], [3.64, 1.32, 3.91], [0.22, 2.81, 3.62], [6.8, 7.11, 7.49], [8.27, 8.82, 6.45], [3.27, 9.34, 3.85], [1.03, 9.18, 2.34], [5.66, 3.37, 10.22]], "Si": [[7.31, 0.7, 4.63], [7.03, 6.38, 1.94], [2.66, 9.25, 2.27], [2.18, 7.16, 7.16], [5.16, 1.92, 0.06], [8.61, 1.16, 2.07], [0.2, 9.99, 3.46], [6.68, 5.68, 6.88], [0.03, 7.54, 5.29], [6.07, 2.68, 2.68], [0.32, 7.09, 8.72], [2.22, 1.91, 9.4], [3.04, 10.24, 7.72], [0.02, 4.32, 3.15], [0.27, 10.24, 9.06], [2.81, 0.0, 4.64], [8.24, 5.44, 4.49], [8.34, 3.97, 1.7], [8.58, 8.62, 4.91], [3.81, 6.26, 1.79], [5.02, 8.3, 0.9], [3.34, 1.58, 2.21], [7.19, 9.37, 2.41], [5.32, 5.19, 4.22], [5.91, 0.88, 7.23], [5.65, 3.78, 8.67], [8.4, 9.51, 7.88], [2.08, 2.06, 6.42], [9.96, 6.01, 0.65], [9.68, 1.4, 6.96], [4.65, 2.28, 5.0], [5.81, 10.22, 9.3], [3.88, 4.65, 6.65], [10.22, 1.66, 4.51], [1.76, 3.93, 1.02], [7.77, 3.49, 7.33], [2.38, 6.0, 4.51]]}}, "density": {"method": "The volume that VASP's r²SCAN+rVV10 gave after the learned potential's quench.", "known_error": "It was 4% from the measured density (root mean square) in 45 oxide glasses and dense films.", "g_per_cm3": 2.83}, "thermal_conductivity": {"method": "Calculated by the harmonic theory of Allen and Feldman, in r²SCAN+rVV10 without spin, by our plane-wave PAW DFT code. That relaxed the cell's atoms again at its volume, to 0.003 eV/Å, and found its force constants by perturbation theory, at 500 eV and Γ. They were interpolated to 4×4×4 wavevectors, with the long-ranged forces of the Born charges. A mode's diffusivity sums its couplings to the others by the heat flux, and we gave that sum's delta function a Gaussian's standard deviation of 1.6 meV, which is four spacings of the lower half of the modes. The modes have Bose–Einstein statistics, and the structure is frozen at every temperature. Anharmonicity, the long free paths of sound waves, any electrons' heat and a film's interfaces are left out.", "known_error": "It usually reads low, and it failed its check on films. For about 55 bulk oxide glasses at room temperature, it gave a median 0.8 of the measured value, and 0.65 to 1.1 for eight in ten. About a quarter of those were measured as diffusivities, which we multiplied by our own heat capacities. For 19 oxide and nitride films the median was 0.8 too, but that range was 0.5 to 1.6, and it predicted the changes between one laboratory's films no better than assuming none. In–Zn and In–Ga–Zn oxides read 0.45 to 0.75, and no oxide of Hf or Zr could be checked. Other temperatures are nearly unchecked, and the cold values can be much lower still, as Si₃N₄'s was at 100 K.", "at_300_k_w_per_m_k": 1.21, "along_x_y_and_z_at_300_k_w_per_m_k": [1.25, 1.25, 1.12], "by_temperature_w_per_m_k": {"100 K": 0.469, "150 K": 0.739, "200 K": 0.943, "250 K": 1.09, "300 K": 1.21, "400 K": 1.36, "500 K": 1.45, "600 K": 1.51}}, "dielectric_response": {"method": "Perturbation theory in r²SCAN+rVV10 by our DFT code, on a shifted 2×2×2 mesh, with the ions' part from the harmonic modes at Γ. One soft mode can dominate that part in a cell.", "known_error": "These weren't themselves checked against measurements. In 356 oxide cells both constants were a median 2% above those of a method in VASP, whose static constant erred by about 25% against measured oxides. That one was 1.6 to 1.8 times too high for five of nine films with much La or Zr, and only 0.4 to 0.6 of the four highest measured constants, those of Nb₂O₅, SrTa₂O₆, LaLuO₃ and a bismuth borate.", "electronic_dielectric_constant": 3.32, "static_dielectric_constant": 7.57, "mean_born_charges_e": {"Mg": 2.12, "N": -2.27, "O": -1.9, "Si": 3.21}}, "run_times": ["r²SCAN+rVV10 relaxation, perturbation theory with a field and Allen–Feldman sums in our DFT code (103 atoms): 475 s on 16 vCPUs (AMD EPYC)."]}